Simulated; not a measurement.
{"formula": "CrMnPt6", "space_group": "P-6m2", "property": "orbital make-up of the electronic states", "method": {"name": "r²SCAN, with Löwdin's projections of the states", "program": "our DFT code", "known_error": "In our tests on 61 crystals, our DFT code and VASP agreed within 0.05 eV on a centre and 1 point on a share nine times in ten, but another choice of orbitals often changes a share by 10 to 60% of itself, and typically moves a centre by 0.1 eV, or by 0.3 for an early metal's d and 0.7 for a metal's p."}, "notes": ["Our DFT code projects the states on free atoms' orbitals, made orthogonal by Löwdin's method, and our own script averages over energy, so counts and shares are approximate.", "A shell's centre is the mean energy of the middle 80% of its filled states, over all its element's atoms, and its marks are the means around their 10% and 90% points. Its count includes its share of the bonds, so a formally empty shell has one too.", "Energies are from the Fermi level, and states are counted down to −12 eV, or −17 for Cr 3d. A shell may have gaps between its marks, so its centre is a mean and needn't be a level. Weight in a distant band can pull a mark far out, and the centre too.", "Densities of states are of both spins, and are converged to about 5%, except beside narrow peaks and in dips. Those at the Fermi level are averaged over about 0.1 eV, so beside a steep edge they take in its tail.", "The rest of the states lies in shells that aren't named, such as most elements' outer s, or in no orbital, as between the atoms. Most metals' empty p shells aren't projected on, so their neighbours' counts and shares take in part of that weight.", "These states are calculated without spin–orbit coupling, which would split Pt 5d.", "The remaining notes are on the crystal's structure and ground state.", "r²SCAN puts the magnetic metals Cr, Fe and Co too low in energy beside many of their compounds, so one that has been made can seem unstable, most of all where that element is among its competing phases.", "r²SCAN can give a metal moments that are too large, or that the real one lacks, and can choose the wrong order."], "caution": "The crystal's structure or ground state is in some doubt; see the notes after the results.", "values": {"filled_shells": {"Cr 3d": {"electrons_per_atom": 4.9, "centre_eV": -2.04, "lower_mark_eV": -5.2, "upper_mark_eV": -0.3}, "Mn 3d": {"electrons_per_atom": 5.5, "centre_eV": -2.86, "lower_mark_eV": -5.2, "upper_mark_eV": -1.0}, "Pt 5d": {"electrons_per_atom": 9.0, "centre_eV": -3.49, "lower_mark_eV": -5.9, "upper_mark_eV": -0.9}}, "states_at_the_fermi_level_per_eV_per_atom": 1.08, "mean_states_per_eV_per_atom_in_ranges_from_the_fermi_level": {"−1.5 to 0 eV": 1.16, "−0.3 to 0 eV": 1.25, "0 to 0.3 eV": 1.01, "0 to 1.5 eV": 0.47}, "shares_at_the_fermi_level_percent": {"Pt 5d": 71, "Cr 3d": 15, "Mn 3d": 3, "the rest": 10}, "states_at_the_fermi_level_per_eV_per_atom_of_its_element": {"Cr 3d": 1.32, "Mn 3d": 0.28, "Pt 5d": 1.03}}, "structure": {"cell": {"a": 5.493, "c": 4.589}, "sites": [["Cr", "1a", 0, 0, 0], ["Mn", "1d", "1/3", "2/3", 0.5], ["Pt", "3j", 0.5006, 0.4994, 0], ["Pt", "3k", 0.8344, 0.1656, 0.5]], "relaxed_in": "r²SCAN", "starting_structure": "a calculated one from the Open Quantum Materials Database"}, "ground_state": {"method": "r²SCAN", "program": "our DFT code", "energy_above_hull_meV_per_atom": 72, "magnetic_order": "antiferromagnetic"}, "notes_on_the_results": {"notes": ["Within 1.5 eV of the Fermi level the density of states, per eV and atom and averaged over about 0.1 eV, is highest (1.49) at −1.45 eV. Within 1.5 eV of the Fermi level it is lowest (0.21) at +1.25 eV.", "The remaining notes are on the crystal's structure and ground state.", "Another structure of this formula, one from the Materials Project in space group P4/mmm, lies 67 meV per atom below the crystal."]}, "run_times": {"this_property": ["Our DFT code, r²SCAN single point with density of states (32 atoms, 112 k-points, 588-point k-mesh for the density of states, spin-polarised): 24 min on 16 vCPUs (Intel Xeon)."]}}